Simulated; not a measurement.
{"formula": "RbTlBeBr4", "space_group": "P2_1/m", "property": "orbital make-up of the electronic states", "method": {"name": "r²SCAN+rVV10, with Löwdin's projections of the states", "program": "our DFT code", "known_error": "In our tests on 61 crystals, our DFT code and VASP agreed within 0.05 eV on a centre and 1 point on a share nine times in ten, but another choice of orbitals often changes a share by 10 to 60% of itself, and typically moves a centre by 0.1 eV, or by 0.3 for an early metal's d and 0.7 for a metal's p."}, "notes": ["Our DFT code projects the states on free atoms' orbitals, made orthogonal by Löwdin's method, and our own script averages over energy, so counts and shares are approximate.", "A shell's centre is the mean energy of the middle 80% of its filled states, over all its element's atoms, and its marks are the means around their 10% and 90% points. Its count includes its share of the bonds, so a formally empty shell has one too.", "Energies are from the valence-band top, and states are counted down to −17 eV. A shell may have gaps between its marks, so its centre is a mean and needn't be a level. Weight in a distant band can pull a mark far out, and the centre too.", "The shares of the highest filled and the lowest empty state are means over any states that are degenerate with them. Those within 0.3 eV can differ, since a flatter band nearby can outweigh that state.", "The rest of the states lies in shells that aren't named, such as most elements' outer s, or in no orbital, as between the atoms. Most metals' empty p shells aren't projected on, so their neighbours' counts and shares take in part of that weight.", "These states are calculated without spin–orbit coupling, which would split Br 4p, Rb 4p and Tl 6p.", "The remaining notes are on the crystal's structure and ground state.", "Without spin–orbit coupling, the gap in r²SCAN+rVV10 of a halide of Tl or Pb is typically about 10% too narrow.", "With spin–orbit coupling a gap in r²SCAN+rVV10 is usually too narrow, so it needn't be nearer the real one than the gap without."], "values": {"filled_shells": {"Rb 4p": {"electrons_per_atom": 6.0, "centre_eV": -9.01, "lower_mark_eV": -9.1, "upper_mark_eV": -9.0}, "Tl 6s": {"electrons_per_atom": 2.0, "centre_eV": -3.07, "lower_mark_eV": -4.2, "upper_mark_eV": -0.2}, "Tl 6p": {"electrons_per_atom": 0.7, "centre_eV": null, "lower_mark_eV": null, "upper_mark_eV": -0.6}, "Br 4p": {"electrons_per_atom": 5.4, "centre_eV": -1.22, "lower_mark_eV": -3.1, "upper_mark_eV": -0.3}}, "shares_within_0.3_eV_of_the_valence_band_top_percent": {"Br 4p": 89, "Tl 6s": 9, "Tl 6p": 1, "the rest": 1}, "shares_within_0.3_eV_of_the_conduction_band_bottom_percent": {"Tl 6p": 74, "Br 4p": 5, "the rest": 20}, "shares_of_the_highest_filled_state_percent": {"Br 4p": 78, "Tl 6s": 20, "Tl 6p": 1, "the rest": 1}, "shares_of_the_lowest_empty_state_percent": {"Tl 6p": 70, "Br 4p": 3, "Tl 6s": 1, "the rest": 26}}, "structure": {"cell": {"a": 6.867, "b": 7.113, "c": 9.366, "beta": 109.07}, "sites": [["Rb", "2e", 0.2026, 0.25, 0.0316], ["Tl", "2e", 0.3102, 0.25, 0.589], ["Be", "2e", 0.8202, 0.25, 0.2295], ["Br", "2e", 0.598, 0.25, 0.3511], ["Br", "2e", 0.6707, 0.25, 0.9802], ["Br", "4f", 0.0215, 0.0042, 0.293]], "relaxed_in": "r²SCAN+rVV10", "starting_structure": "a calculated one from the Alexandria database"}, "ground_state": {"method": "r²SCAN+rVV10", "program": "our DFT code", "energy_above_hull_meV_per_atom": 7, "magnetic_order": "none"}, "notes_on_the_results": {"notes": ["Part of Tl 6p lies far down, among the s bands, which pull its lower mark down to −13.7 eV, and can pull its centre too, which comes out at −3.26 eV, so neither is given as a value.", "The highest energy at which Rb 4p holds most of the states is −8.94 eV, and the next band begins 4.60 eV above that."]}, "run_times": {"this_property": ["Our DFT code, r²SCAN+rVV10 single point with density of states (14 atoms, 48 k-points, 504-point k-mesh for the density of states): 43 s on 16 vCPUs (Intel Xeon)."]}}